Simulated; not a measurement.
{"material": "amorphous Y₀.₇Ti₀.₃O₁.₄₁N₀.₁₆ on GaN", "family": "amorphous insulators on GaN and silicon carbide", "design": {"channel": "GaN", "host": "Y", "guest": "Ti", "share": 0.3, "nitrogen": 0.1}, "what": "one cell of amorphous Y₀.₇Ti₀.₃O₁.₄₁N₀.₁₆", "formula": "Ti12Y28N6O57", "method": "Quenched from the melt with the learned potential PET-MAD, which also gave the vibrations, and relaxed with its cell in r²SCAN (our DFT code). The gap with vibrations is from one snapshot, so its difference from the gap at rest is noisy. A gap is at Γ. It passes over one filled level for every 20 anions, and up to as many empty ones that are spread over fewer than ten atoms. The optical permittivity is from r²SCAN in VASP.", "check_against_measurements": {"summary": "Barriers for holes were compared with 18 photoemission values from three groups, mostly of simple oxides on GaN. A change of insulator within one group's values was 0.63 eV off, against 1.03 eV for predicting no change, but among the metal oxides alone it was hardly better than predicting no change. Barriers for electrons failed the same check (1.6 eV off, no better than no change), and oxynitrides, the interface's own dipole and the other properties are unchecked.", "properties": {"barrier for holes": {"bar": "missed, with an error in a change of 0.63 eV, where 0.5 was allowed and predicting no change gives 1.03", "least_change_taken_as_resolved": "0.65 eV"}}, "failed": {"barrier for electrons": "an error in a change of 1.63 eV, against a bar of 0.50 and 1.60 for predicting no change"}}, "known_limit": "Against 12 measured cases on GaN and SiC, ten of this method's conduction edges were within about 0.8 eV, as often high as low. MgO's was about 3 eV too low, and that of an oxide of Al and Ti 1.5 eV too high. So a change in the barrier for electrons between insulators was no better than predicting none.", "caveats": ["By our own rule, a cell is partly crystallised if its cations' strongest Bragg peak is over half a perfect crystal's. Glassy ones have 0.15 to 0.4 of it, and some lie between.", "The hybrid's gaps of these glasses can miss those of real films by about 2 eV either way. Silica's is 9.9 eV against a measured 8.9 (Afanas'ev and Stesmans, 2000), and MgO's barriers on GaN are 2.3 eV for holes and 0.1 for electrons, against a measured 1.2 and 2.8 (Supardan and colleagues, 2019)."], "quench_ps": 14.4, "partly_crystallised": false, "density_g_cm3": 4.714, "optical_permittivity_zz": 4.3, "gap_ev": {"r2scan": 3.222, "hse06": 4.284, "dielectric_dependent_pbe0": 4.891, "dielectric_dependent_pbe0_with_vibrations": 4.759}, "cations": {"Ti": {"anions_around": 5.167, "median_bond_angstrom": 1.922}, "Y": {"anions_around": 6.679, "median_bond_angstrom": 2.306}}, "largest_force_left_ev_angstrom": 0.034, "structure_from_learned_potential": {"lattice_angstrom": [[11.266, 0.0, 0.0], [0.0, 11.266, 0.0], [0.0, 0.0, 11.266]], "sites_fractional": [["O", 0.5936, 0.8313, 0.3434], ["O", 0.1397, 0.3836, 0.2986], ["Y", 0.5831, 0.0841, 0.8805], ["O", 0.9615, 0.2671, 0.5216], ["Y", 0.9526, 0.1732, 0.3551], ["Y", 0.2098, 0.9088, 0.449], ["N", 0.3259, 0.1429, 0.6026], ["Y", 0.4684, 0.5276, 0.3127], ["O", 0.1742, 0.0823, 0.8083], ["O", 0.3497, 0.8947, 0.5909], ["Ti", 0.7511, 0.9801, 0.28], ["O", 0.2143, 0.3771, 0.5716], ["Y", 0.2296, 0.6521, 0.1538], ["O", 0.8253, 0.0406, 0.4505], ["O", 0.3535, 0.704, 0.3043], ["Ti", 0.7764, 0.4987, 0.9657], ["Ti", 0.8162, 0.8982, 0.5314], ["Y", 0.7453, 0.2588, 0.1458], ["O", 0.1023, 0.6124, 0.2898], ["Y", 0.5738, 0.4098, 0.8054], ["O", 0.5396, 0.7532, 0.5984], ["Y", 0.5532, 0.2296, 0.3726], ["Y", 0.0036, 0.7142, 0.9598], ["Ti", 0.4729, 0.2103, 0.6338], ["O", 0.9693, 0.6451, 0.7817], ["O", 0.4115, 0.0144, 0.8108], ["O", 0.1395, 0.8128, 0.0673], ["O", 0.8764, 0.5866, 0.305], ["N", 0.7496, 0.4308, 0.6151], ["N", 0.154, 0.7258, 0.5269], ["Y", 0.4889, 0.6426, 0.9856], ["N", 0.1611, 0.82, 0.7812], ["O", 0.3644, 0.5529, 0.4898], ["Ti", 0.461, 0.8061, 0.2507], ["N", 0.4812, 0.3419, 0.526], ["O", 0.9374, 0.9141, 0.9657], ["O", 0.7372, 0.2593, 0.4118], ["O", 0.463, 0.7711, 0.8373], ["O", 0.6508, 0.3886, 0.9956], ["O", 0.9197, 0.1453, 0.732], ["Y", 0.2943, 0.8623, 0.9351], ["Y", 0.2326, 0.4795, 0.8992], ["Ti", 0.3685, 0.4279, 0.6101], ["Ti", 0.2172, 0.2716, 0.2216], ["O", 0.5725, 0.1128, 0.5343], ["O", 0.6595, 0.6003, 0.8836], ["O", 0.386, 0.9437, 0.3337], ["Y", 0.4093, 0.0539, 0.1614], ["O", 0.4293, 0.4631, 0.9322], ["Y", 0.6474, 0.7815, 0.7694], ["Y", 0.5222, 0.9242, 0.504], ["O", 0.6902, 0.921, 0.9111], ["O", 0.1296, 0.1403, 0.2583], ["O", 0.2432, 0.2953, 0.0527], ["O", 0.8132, 0.8224, 0.3838], ["O", 0.7425, 0.8723, 0.1478], ["O", 0.6177, 0.076, 0.2555], ["O", 0.0338, 0.1467, 0.0064], ["Y", 0.8268, 0.4347, 0.4237], ["Ti", 0.8589, 0.5425, 0.6764], ["O", 0.426, 0.8641, 0.0992], ["O", 0.5822, 0.361, 0.2298], ["O", 0.6964, 0.9268, 0.6339], ["Ti", 0.1005, 0.6975, 0.6859], ["O", 0.1145, 0.3067, 0.8434], ["O", 0.2466, 0.0435, 0.0444], ["Y", 0.9187, 0.2622, 0.8896], ["O", 0.7669, 0.1361, 0.9795], ["Ti", 0.2929, 0.0185, 0.6935], ["Y", 0.7266, 0.6932, 0.2481], ["O", 0.1264, 0.0233, 0.5914], ["Y", 0.1163, 0.2262, 0.6427], ["O", 0.8943, 0.3309, 0.2644], ["O", 0.3717, 0.2279, 0.2559], ["O", 0.0977, 0.5515, 0.0295], ["O", 0.4725, 0.5397, 0.6972], ["Y", 0.3628, 0.7108, 0.6707], ["O", 0.5044, 0.1608, 0.0336], ["O", 0.9462, 0.8479, 0.6054], ["Y", 0.1671, 0.5263, 0.4579], ["O", 0.2155, 0.5761, 0.7241], ["Y", 0.4555, 0.3449, 0.0822], ["O", 0.76, 0.6689, 0.6498], ["O", 0.351, 0.4887, 0.1703], ["O", 0.3002, 0.6632, 0.9698], ["O", 0.8721, 0.3765, 0.0447], ["O", 0.9669, 0.5481, 0.5447], ["Y", 0.7696, 0.206, 0.5964], ["Y", 0.9903, 0.7277, 0.3995], ["Y", 0.6101, 0.574, 0.5619], ["Ti", 0.1753, 0.1742, 0.9491], ["O", 0.5469, 0.6636, 0.1752], ["Ti", 0.7999, 0.9747, 0.0244], ["O", 0.3995, 0.3239, 0.7445], ["O", 0.0703, 0.8894, 0.3162], ["O", 0.6533, 0.557, 0.3799], ["O", 0.6195, 0.2191, 0.7461], ["Y", 0.0178, 0.9684, 0.7482], ["Y", 0.9835, 0.4838, 0.1783], ["O", 0.8479, 0.6185, 0.0582], ["Y", 0.0693, 0.9813, 0.1409], ["N", 0.8612, 0.0616, 0.1942], ["O", 0.8452, 0.4439, 0.8285]]}, "structure_after_r2scan": {"lattice_angstrom": [[11.349, 0.131, 0.016], [0.131, 11.231, -0.137], [0.016, -0.137, 11.224]], "sites_fractional": [["O", 0.5849, 0.8266, 0.3477], ["O", 0.1414, 0.383, 0.2962], ["Y", 0.6025, 0.0945, 0.874], ["O", 0.9618, 0.2736, 0.5199], ["Y", 0.9496, 0.1771, 0.3536], ["Y", 0.2092, 0.9029, 0.4455], ["N", 0.3234, 0.1546, 0.5892], ["Y", 0.4716, 0.5284, 0.3133], ["O", 0.2056, 0.0509, 0.8212], ["O", 0.3458, 0.8939, 0.5886], ["Ti", 0.7512, 0.9851, 0.2821], ["O", 0.2185, 0.3802, 0.564], ["Y", 0.2277, 0.6483, 0.1556], ["O", 0.8242, 0.049, 0.4533], ["O", 0.3448, 0.7053, 0.31], ["Ti", 0.7751, 0.4976, 0.9664], ["Ti", 0.8137, 0.9097, 0.5345], ["Y", 0.7478, 0.2654, 0.1481], ["O", 0.0992, 0.6146, 0.2903], ["Y", 0.5751, 0.4147, 0.8091], ["O", 0.5345, 0.7536, 0.6018], ["Y", 0.5524, 0.2307, 0.3729], ["Y", 0.0044, 0.7124, 0.9577], ["Ti", 0.4756, 0.203, 0.6387], ["O", 0.9681, 0.6273, 0.7855], ["O", 0.4585, 0.0516, 0.7456], ["O", 0.1371, 0.8099, 0.0727], ["O", 0.8746, 0.5922, 0.305], ["N", 0.7505, 0.4317, 0.6111], ["N", 0.1552, 0.7227, 0.5335], ["Y", 0.4855, 0.653, 0.9871], ["N", 0.1372, 0.8007, 0.7979], ["O", 0.3709, 0.5557, 0.4936], ["Ti", 0.4522, 0.8044, 0.2561], ["N", 0.489, 0.3437, 0.531], ["O", 0.9357, 0.9095, 0.977], ["O", 0.7394, 0.2625, 0.401], ["O", 0.4476, 0.785, 0.8379], ["O", 0.652, 0.388, 0.9987], ["O", 0.9197, 0.1413, 0.7277], ["Y", 0.2765, 0.8572, 0.9389], ["Y", 0.239, 0.4766, 0.8987], ["Ti", 0.3719, 0.4253, 0.6127], ["Ti", 0.2169, 0.2657, 0.221], ["O", 0.5764, 0.115, 0.5291], ["O", 0.6535, 0.6026, 0.8881], ["O", 0.3817, 0.9455, 0.3334], ["Y", 0.4177, 0.0489, 0.1575], ["O", 0.4316, 0.4657, 0.939], ["Y", 0.6368, 0.7861, 0.771], ["Y", 0.5216, 0.9254, 0.5107], ["O", 0.6899, 0.9219, 0.9139], ["O", 0.1251, 0.1402, 0.2596], ["O", 0.2419, 0.29, 0.0516], ["O", 0.807, 0.8279, 0.3888], ["O", 0.7423, 0.8727, 0.1527], ["O", 0.6139, 0.0737, 0.2528], ["O", 0.0374, 0.1372, 0.9982], ["Y", 0.8279, 0.4412, 0.4206], ["Ti", 0.8555, 0.5425, 0.6771], ["O", 0.421, 0.8529, 0.1003], ["O", 0.5782, 0.3611, 0.2298], ["O", 0.691, 0.9271, 0.6357], ["Ti", 0.0963, 0.6812, 0.6898], ["O", 0.1202, 0.2883, 0.8356], ["O", 0.2482, 0.039, 0.0526], ["Y", 0.9203, 0.2568, 0.8882], ["O", 0.7725, 0.1373, 0.9802], ["Ti", 0.3068, 0.0306, 0.6817], ["Y", 0.7211, 0.6959, 0.2518], ["O", 0.1337, 0.0267, 0.5943], ["Y", 0.1179, 0.2344, 0.6309], ["O", 0.8985, 0.3357, 0.2616], ["O", 0.3722, 0.2231, 0.2538], ["O", 0.1002, 0.5482, 0.0289], ["O", 0.4708, 0.5426, 0.7021], ["Y", 0.3563, 0.7079, 0.6641], ["O", 0.4977, 0.156, 0.0214], ["O", 0.9431, 0.8539, 0.605], ["Y", 0.1797, 0.529, 0.449], ["O", 0.2192, 0.5689, 0.7254], ["Y", 0.4538, 0.3426, 0.0829], ["O", 0.754, 0.6681, 0.659], ["O", 0.3461, 0.4844, 0.1794], ["O", 0.297, 0.6589, 0.9702], ["O", 0.8731, 0.3767, 0.0432], ["O", 0.9623, 0.5559, 0.5447], ["Y", 0.7708, 0.2174, 0.593], ["Y", 0.9852, 0.7274, 0.4077], ["Y", 0.6071, 0.5718, 0.5653], ["Ti", 0.1803, 0.1657, 0.9487], ["O", 0.5427, 0.6587, 0.1782], ["Ti", 0.7988, 0.9732, 0.03], ["O", 0.4008, 0.3258, 0.7475], ["O", 0.0634, 0.8903, 0.3216], ["O", 0.6546, 0.5577, 0.3819], ["O", 0.6312, 0.2309, 0.744], ["Y", 0.0284, 0.9689, 0.7427], ["Y", 0.9833, 0.4873, 0.1754], ["O", 0.8485, 0.6169, 0.0572], ["Y", 0.0665, 0.9803, 0.1444], ["N", 0.8582, 0.0648, 0.1954], ["O", 0.8377, 0.4369, 0.8262]]}, "run_times": ["r²SCAN and HSE06 on the channel's crystal in our DFT code (4 atoms): 11 s on 16 vCPUs (Intel Xeon).", "melt, quench and vibrations of the glass with PET-MAD, 6 runs (103 atoms): 1,602 to 2,187 s each on 4 vCPUs (AMD EPYC).", "r²SCAN relaxation of the glass in our DFT code, 6 runs (103 atoms): 245 to 1,110 s each on 16 vCPUs (AMD EPYC, Intel Xeon).", "levels of the glass in our DFT code, once with HSE06 and twice with dielectric-dependent PBE0, 6 runs (103 atoms): 384 to 641 s each on 16 vCPUs (Intel Xeon).", "melt and quench of the insulator on the channel with PET-MAD, 10 runs (282 atoms): 990 to 2,743 s each on 16 vCPUs (AMD EPYC).", "r²SCAN relaxation of the stack in our DFT code, 10 runs (372 atoms): 400 to 1,207 s each on 16 vCPUs (AMD EPYC, Intel Xeon)."]}